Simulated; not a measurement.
{"formula": "NbOI3", "space_group": "C2", "property": "effective masses", "method": {"name": "r²SCAN+rVV10 without spin–orbit coupling or phonons, as the bare bands' conductivity masses, averaged over each edge's carriers at 300 K", "program": "The DFT code and BoltzTraP2 26.3.1"}, "notes": ["A carrier's mass is the harmonic mean over directions.", "The distance to the next band is the least at one k-point, among the states within 0.1 eV of the edge.", "Spin–orbit coupling on its heavy atoms can change the masses markedly.", "Coordinates of k are in the reciprocal axes of the conventional cell."], "caution": "Some of these results are doubtful; see the notes after them.", "values": {"electron_mass_mₑ": 4.7, "electron_masses_by_direction_mₑ": {"at 8° from the normal to the ab plane": 2.3, "along b": 7.3, "at 8° from a": 16}, "electron_density_of_states_mass_mₑ": 7.9, "effective_density_of_conduction_states_at_300_K_per_cm3": 5.6e+20, "conduction_bottom_at": "near k = (1, 0.11, 0)", "distance_to_the_next_conduction_band_eV": 0.13, "hole_mass_mₑ": 1.0, "hole_masses_by_direction_mₑ": {"along b": 0.37, "at 5° from the normal to the ab plane": 4.7, "at 5° from a": 39}, "hole_density_of_states_mass_mₑ": 3.1, "effective_density_of_valence_states_at_300_K_per_cm3": 1.4e+20, "valence_top_at": "zone-boundary point k = (1, 0, −0.5)", "distance_to_the_next_valence_band_eV": 0.14}, "structure": {"cell": {"a": 14.592, "b": 3.929, "c": 12.611, "beta": 120.01}, "sites": [["Nb", "4c", 0.1238, 0, 0.1963], ["O", "4c", 0.1176, 0.5421, 0.1869], ["I", "4c", 0.1048, 0.0567, 0.9548], ["I", "4c", 0.1082, 0.0491, 0.3974], ["I", "4c", 0.1671, 0.5501, 0.7093]], "relaxed_in": "r²SCAN+rVV10", "starting_structure": "a calculated one from the Materials Project"}, "ground_state": {"method": "r²SCAN+rVV10", "program": "dft", "energy_above_hull_meV_per_atom": 1, "magnetic_order": "none"}, "notes_on_the_results": {"notes": ["The remaining notes are on the crystal's structure and ground state.", "At its size, the gap in r²SCAN+rVV10 is typically 20 to 40% too narrow, by our tests, and can be under half the real one."], "on_the_method": {"known_error": "We have no test on bands as narrow as its electrons', whose masses depend strongly on the functional, and whose real carriers often hop as small polarons, while in our tests the holes' masses of nine semiconductors were 13% off HSE06's."}}, "run_times": {"this_property": ["r²SCAN+rVV10 single point with band energies, 5 runs (10 atoms, 108 k-points): from 16 s (bands at 64 k-points) to 36 s (bands at 296 k-points) on 16 vCPUs (AMD EPYC), summing to 2.2 min.", "r²SCAN+rVV10 single point with band energies (10 atoms, 108 k-points, bands at 2 k-points): 26 s on 4 vCPUs (AMD EPYC).", "BoltzTraP2, band interpolation and Boltzmann transport (10 atoms, 5 bands, 578 irreducible k-points): 6 s on 4 vCPUs (Intel Xeon).", "Together these used 37 vCPU-minutes."]}}